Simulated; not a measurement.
{"series": "The resistance of grain boundaries in ZrN (rock salt): the misorientation of the (310) twin, on other planes through [001]", "what_changes": "the plane's inclination to (310). A member keeps its usual name, which may be another description of the same boundary.", "about": "These values are gathered from the members' own records, and the series may have further members that aren't given here. A pair of members is compared in the methods that have both. The methods disagree on it if two put it in opposite orders, each by more than any stated margin, and it's otherwise too close to tell if one is within that margin. Signs are counted likewise. A percentage is null where the mean size is within the margin. Agreement between methods doesn't show that they're right.", "quantities": [{"quantity": "the specific resistance at 300 K, in fΩ m²", "methods_and_checks": ["Landauer transmission from plane-wave DFT, in r²SCAN, PBEsol and LAK (the meta-GGA of Lebeda, Aschebrock and Kümmel), across one flat, ordered boundary that r²SCAN relaxed from potentials' proposals. The resistance leaves out the perfect crystals' ballistic one. We found no usable measurement of the resistance of a boundary or fault in such a compound. On elemental metals' clean boundaries this method missed its lab check, as in earlier studies, since real polycrystals resisted up to several times as much."], "members": [{"member": "Σ5 (310)[001] symmetric tilt boundary, at 0.0°", "note": "In the transmission's longer slab r²SCAN leaves a force of 0.27 eV/Å on a relaxed atom.", "r²SCAN": 1.31, "PBEsol": 1.28, "LAK": 1.32}, {"member": "Σ5 (210)[001] symmetric tilt boundary, at 45.0°", "note": "In the transmission's longer slab r²SCAN leaves a force of 0.18 eV/Å on a relaxed atom.", "r²SCAN": 1.49, "PBEsol": 1.46, "LAK": 1.53}], "agreement": {"margin": 0.02, "all methods": {"on_each_member's_sign": {"agree": 2, "disagree": 0}, "on_each_pair's_order": {"agree": 1, "disagree": 0}}, "PBEsol against r²SCAN": {"on_each_member's_sign": {"agree": 2, "disagree": 0}, "on_each_pair's_order": {"agree": 1, "disagree": 0}, "mean_difference": -0.03, "mean_absolute_difference_as_percent_of_the_mean_size": 2.1, "mean_absolute_difference_in_changes_between_members_as_percent_of_their_mean_size": 0.0}, "LAK against r²SCAN": {"on_each_member's_sign": {"agree": 2, "disagree": 0}, "on_each_pair's_order": {"agree": 1, "disagree": 0}, "mean_difference": 0.025, "mean_absolute_difference_as_percent_of_the_mean_size": 1.8, "mean_absolute_difference_in_changes_between_members_as_percent_of_their_mean_size": 16.7}}}]}